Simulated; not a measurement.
{"formula": "(NH4)2TiP4O13", "space_group": "P-1", "property": "relaxed structure and formation energy", "method": {"name": "r²SCAN+rVV10", "program": "dft", "known_error": "On layered crystals in our tests, it missed measured formation enthalpies by 0.08 eV per atom and volumes by 1.9% on average. Its competing phases and elements may have used any of our builds. Put on one zero, their energies agreed within 0.13 meV per atom in nine of ten, but about one magnetic run in fifty ended in another state."}, "notes": ["The hull is built from a list of measured and predicted phases of these elements, in the same method. Most of those were relaxed by a learned potential and then loosely by DFT, which in a few left the potential's cell as it was.", "In our tests the cohesive energies of 22 transition metals missed by 0.4 eV per atom on average, and a compound carries its elements' errors in proportion.", "The formation energy leaves out zero-point energy, which matters with so much hydrogen, and in our tests those of compounds rich in N–H bonds lay 0.06 to 0.19 eV per atom below their measured enthalpies.", "A label such as N1 counts that element's sites, in the structure's order.", "In a wide-gap oxide of Ti, V, Nb, Ta, Mo or W, the gap in r²SCAN+rVV10 is typically 0 to 15% below the measured edge of absorption, by our tests."], "structure": {"cell": {"a": 5.052, "b": 7.901, "c": 14.753, "alpha": 83.38, "beta": 83.65, "gamma": 80.92}, "sites": [["N", "2i", 0.1795, 0.2377, 0.4943], ["N", "2i", 0.2392, 0.1659, 0.9658], ["H", "2i", 0.2377, 0.1146, 0.5247], ["H", "2i", 0.2141, 0.2454, 0.9068], ["H", "2i", -0.0134, 0.2851, 0.5201], ["H", "2i", 0.1894, 0.2348, 0.4251], ["H", "2i", 0.2678, 0.0396, 0.9509], ["H", "2i", 0.0646, 0.1855, 0.0093], ["H", "2i", 0.3202, 0.3095, 0.5088], ["H", "2i", 0.4032, 0.1876, 0.9962], ["Ti", "2i", 0.0473, 0.4417, 0.2395], ["P", "2i", 0.1812, 0.8311, 0.212], ["P", "2i", 0.1839, 0.9128, 0.6888], ["P", "2i", 0.3875, 0.7214, 0.8577], ["P", "2i", 0.4762, 0.5961, 0.344], ["O", "2i", 0.0235, 0.2107, 0.2992], ["O", "2i", 0.0237, 0.0996, 0.7046], ["O", "2i", 0.0643, 0.6774, 0.1866], ["O", "2i", 0.2263, 0.5832, 0.8367], ["O", "2i", 0.2218, 0.4661, 0.6647], ["O", "2i", 0.2328, 0.9645, 0.1376], ["O", "2i", 0.2897, 0.8011, 0.9444], ["O", "2i", 0.3254, 0.4589, 0.3147], ["O", "2i", 0.3141, 0.3518, 0.1459], ["O", "2i", 0.3465, 0.9266, 0.6001], ["O", "2i", 0.3617, 0.8699, 0.7727], ["O", "2i", 0.367, 0.6581, 0.4336], ["O", "2i", 0.4429, 0.754, 0.2619]], "relaxed_in": "r²SCAN+rVV10", "before_relaxation": {"source": "a calculated one from the Materials Project", "space_group": "P-1", "cell": {"a": 5.159, "b": 8.047, "c": 15.163, "alpha": 83.77, "beta": 83.07, "gamma": 81.2}, "sites": [["N", "2i", 0.168, 0.2465, 0.491], ["N", "2i", 0.2513, 0.1642, 0.9656], ["H", "2i", 0.0308, 0.1841, 0.5306], ["H", "2i", 0.0785, 0.2388, 0.9509], ["H", "2i", 0.0967, 0.372, 0.4924], ["H", "2i", 0.1853, 0.2175, 0.4258], ["H", "2i", 0.2541, 0.0426, 0.9471], ["H", "2i", 0.264, 0.154, 0.0332], ["H", "2i", 0.3514, 0.2232, 0.515], ["H", "2i", 0.4143, 0.2112, 0.9331], ["Ti", "2i", 0.039, 0.4442, 0.2393], ["P", "2i", 0.1776, 0.8293, 0.2113], ["P", "2i", 0.1884, 0.9092, 0.6909], ["P", "2i", 0.385, 0.7217, 0.8572], ["P", "2i", 0.4628, 0.6009, 0.3425], ["O", "2i", 0.0148, 0.2159, 0.299], ["O", "2i", 0.0241, 0.0929, 0.7087], ["O", "2i", 0.0575, 0.6782, 0.1869], ["O", "2i", 0.2184, 0.5867, 0.8377], ["O", "2i", 0.2408, 0.4658, 0.6678], ["O", "2i", 0.2434, 0.9543, 0.1363], ["O", "2i", 0.2919, 0.8041, 0.9414], ["O", "2i", 0.3017, 0.468, 0.3166], ["O", "2i", 0.3211, 0.3548, 0.1497], ["O", "2i", 0.3473, 0.9284, 0.6039], ["O", "2i", 0.3604, 0.8682, 0.7733], ["O", "2i", 0.362, 0.6695, 0.4299], ["O", "2i", 0.4326, 0.7529, 0.2604]]}}, "values": {"formation_energy_eV_per_atom": -1.832, "energy_above_hull_meV_per_atom": 0, "cohesive_energy_eV_per_atom": 4.85, "band_gap_eV": 3.47, "gap_is_direct": true, "least_direct_gap_eV": 3.47, "density_g_per_cm3": 2.4, "volume_Å3_per_atom": 10.27, "magnetic_order": "none", "dimensions_of_bonding": 2, "is_polar": false, "nearest_neighbours_Å": {"N–H": 1.02, "P–O": 1.46, "Ti–O": 1.91}, "neighbours": {"N1 and N2": "4 H at 1.02 to 1.04 Å", "H1, H3, H5, H6, H7 and H8": "1 N at 1.03 to 1.04 Å, facing 1 O at 1.80 to 1.94 Å (N–H···O 153 to 173°)", "H2 and H4": "1 N at 1.02 Å, facing 1 O at 2.05 to 2.16 Å (N–H···O 140 to 154°)", "Ti": "6 O at 1.91 to 1.97 Å [TiO₆ octahedron]", "P1, P2, P3 and P4": "4 O at 1.46 to 1.64 Å", "O1, O3, O4, O5, O8 and O9": "1 P at 1.52 to 1.54 Å and 1 Ti at 1.91 to 1.97 Å (P–O–Ti 135 to 140°)", "O2, O11 and O13": "2 P at 1.58 to 1.64 Å (128 to 135° apart)", "O6, O7, O10 and O12": "1 P at 1.46 to 1.49 Å"}, "lowest_mixture_of_other_formulas": [{"formula": "(NH4)4P4O12", "space_group": "Cmce", "share_of_atoms": 0.643, "formation_energy_eV_per_atom": -1.334, "structure_is_from": "the Materials Project"}, {"formula": "TiP2O7", "space_group": "P2_1/c", "share_of_atoms": 0.357, "formation_energy_eV_per_atom": -2.725, "structure_is_by_analogy": true}], "energy_above_that_mixture_meV_per_atom": -1}, "notes_on_the_results": {"notes": ["DFT reaches this structure both by itself and after a learned potential has taken the relaxation's first steps. No distortion of lower symmetry was looked for, except any that an order of spins or orbitals brings, so the crystal may be unstable against one.", "Through its 6 O, Ti shares corners with 6 P. Through their 4 O, P1 and P2 each share corners with 1 Ti and 2 P (P–O–P 128 to 135°). Through their 4 O, P3 and P4 each share corners with 2 Ti and 1 P (P–O–P 128 to 135°). That count leaves out N.", "The strongest bonds, judged by their lengths, form layers and separate NH₄ groups, and the shortest contact between those is H–O at 1.80 Å. Between atoms other than H it is N–O at 2.82 Å.", "The formation energy is relative to N₂ molecules, H₂ molecules, ω-Ti (lower in r²SCAN+rVV10 than its usual form), black P (measured enthalpies usually start from red P or else from white P, which lies higher) and O₂ molecules.", "No moments survive from a start with parallel spins.", "The band gap is direct, at Γ. The valence bands are as high at the zone-boundary point k = (0, 0, 0.5), to within 0.01 eV. Here k is in the reciprocal axes of the conventional cell."]}, "run_times": {"relaxation_and_ground_state": ["The learned potential PET-MAD, first guess at the structure, which DFT may not use (56 atoms): 71 s on 4 vCPUs (AMD EPYC).", "r²SCAN+rVV10 single point, 2 runs (56 atoms, spin-polarised): 19 s (18 k-points) and 20 s (20 k-points) on 16 vCPUs (AMD EPYC).", "r²SCAN+rVV10 relaxation, 4 runs (56 atoms): from 16 s (12 k-points, 5 steps) to 33 s (20 k-points, 11 steps) on 16 vCPUs (AMD EPYC), summing to 1.8 min.", "r²SCAN+rVV10 single point with band energies, 2 runs (56 atoms, 20 k-points): 13 s (bands at 15 k-points) and 28 s (bands at 70 k-points) on 16 vCPUs (AMD EPYC).", "Together these used 54 vCPU-minutes."]}}